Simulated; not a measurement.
{"formula": "Nb3Bi", "space_group": "Pm-3n", "property": "surface energy and work function", "of": {"face": "(1 1 0)", "terminations": ["Bi, with Nb at 0.95 Å beneath it as cut", "Nb, with Nb at 0.95 Å and Nb at 1.89 Å beneath it as cut"]}, "method": {"name": "r²SCAN on a slab", "program": "dft", "known_error": "In our r²SCAN tests, work functions were 0.2 eV too low on average and up to 0.7 (37 faces of 16 crystals), and five elements' mean surface energies within 21% of measurement; compounds' are untested."}, "notes": ["The surface stress is rough: in our test on one face of a metal, it went from 0.8 to 1.9 N/m with the mesh and the thickness.", "The slab's two sides differ, so its energy and stress are their means, and any pair of numbers is in the order of the terminations.", "The slab is bare and stoichiometric. A learned potential (PET-OMat) chose its cut and starting positions, from which r²SCAN relaxed it, with its middle held. A reconstruction may have been missed, and no other thickness was tried.", "The values leave out spin–orbit coupling."], "structure": {"cell": {"a": 5.354}, "sites": [["Nb", "6c", 0.25, 0, 0.5], ["Bi", "2a", 0, 0, 0]], "relaxed_in": "r²SCAN", "starting_structure": "a calculated one from the Materials Project", "slab": {"atoms": 24, "thickness_A": 11.4, "surface_cell": {"a": 5.35, "b": 7.57, "gamma": 90.0}}}, "values": {"mean_surface_energy_J_per_m2": 1.85, "work_function_eV": [4.25, 3.58], "mean_tensile_surface_stress_averaged_over_directions_N_per_m": 3.4, "outer_atoms_move_out_from_slab_middle_A": [{"Bi": 0.04}, {"Nb": -0.14}]}, "ground_state": {"method": "r²SCAN", "program": "dft", "energy_above_hull_meV_per_atom": 0, "magnetic_order": "none"}, "notes_on_the_results": {"notes": ["The cut breaks 29.6 Nb–Bi (2.99 Å) and 24.7 Nb–Nb (2.68 to 3.28 Å) bonds per nm², for the two new faces together.", "Another cut of this face gives 1.84 J/m²."]}, "run_times": {"this_property": ["The learned potential PET-OMat, first guess at the structure, which DFT may not use (8 atoms): 9 s on 4 vCPUs (AMD EPYC).", "The learned potential PET-OMat, screening and relaxations of candidate slabs, 3 runs (at most 112 atoms): from 39 s (1 face) to 2.3 min (8 faces) on 16 vCPUs, summing to 4.1 min.", "r²SCAN relaxation in a fixed cell (40 atoms, 20 k-points, cell with vacuum, 6 steps): 84 s on 16 vCPUs (Intel Xeon).", "r²SCAN relaxation in a fixed cell (24 atoms, 35 k-points, cell with vacuum, 6 steps): 3.3 min on 4 vCPUs (Intel Xeon Platinum 8175M).", "r²SCAN single point (40 atoms, 48 k-points, cell with vacuum): 90 s on 16 vCPUs (Intel Xeon).", "r²SCAN single point (24 atoms, 88 k-points, cell with vacuum): 86 s on 4 vCPUs (AMD EPYC).", "r²SCAN single point, 7 runs: from 44 s (8 atoms, 1,573 k-points) to 2.4 min (24 atoms, 88 k-points, cell with vacuum) on 4 vCPUs, summing to 10 min.", "r²SCAN relaxation in a fixed cell, 3 runs (cell with vacuum, 6 steps): from 80 s (24 atoms, 35 k-points) to 4.9 min (48 atoms, 25 k-points) on 4 vCPUs, summing to 11 min.", "Together these used 3.6 vCPU-hours.", "These runs were for 5 cuts of its faces together."]}}